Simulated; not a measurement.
{"formula": "Ca2O(OH)2", "space_group": "P-3m1", "property": "one free layer's structure and bands, and the energy to peel it off the crystal", "method": {"name": "r²SCAN+rVV10, with HSE06 for the gap that is marked so", "program": "dft", "known_error": "In our tests its exfoliation energies lay within the wide scatter of measurements for three crystals and 35% under the one measurement for a fourth, the gaps of 11 monolayers were on average a fifth narrower than tunnelling spectra give on a substrate (which itself narrows them), and the ionisation energies of three dichalcogenides were within 0.15 eV of the usual values on a substrate, so that with the narrow gaps their affinities came out 0.4 to 0.6 eV too large, while wide-gap BN's ionisation energy was 1.5 eV too small. Those tests were all without HSE06."}, "notes": ["The layers touch through hydrogen atoms and may be held by hydrogen bonds, which hold none of the crystals in our tests.", "The layer's values leave out spin–orbit coupling.", "The shortest contact between the crystal's layers is H–H.", "The layer was relaxed with about 14 Å of vacuum between its images, keeping its symmetry, and wasn't tested for distortions or unstable vibrations. Its cell is converged to about 0.3% by its stress, with any steps made between relaxations in fixed cells.", "The space group and the ground state are the bulk crystal's, as are the sizes of the errors in the later notes, though their warnings about the method hold for the layer too.", "The remaining notes are on the crystal's structure and ground state.", "The gap in r²SCAN+rVV10 is typically 20 to 30% too narrow, by our tests."], "caution": "Some of these results are doubtful; see the notes after them.", "values": {"exfoliation_energy_meV_per_Å2": 22.2, "exfoliation_energy_meV_per_atom": 33, "exfoliation_energy_from_a_better_stacking_meV_per_Å2": 33.6, "layer_band_gap_eV": 3.88, "layer_gap_is_direct": true, "layer_valence_top_at": "Γ", "layer_conduction_bottom_at": "Γ", "layer_band_gap_hse06_eV": 4.48, "layer_ionisation_energy_eV": 4.53, "layer_electron_affinity_eV": 0.66, "layer_magnetic_order": "none", "layer_thickness_between_outermost_nuclei_Å": 6.98, "layer_strain_when_freed_percent": 0.4, "layer_spacing_in_the_crystal_Å": 7.88, "shortest_contact_between_layers_Å": 2.18}, "structure": {"free_layer": {"layer_group_in_its_standard_setting": "p-3m1", "cell": {"a": 3.481, "b": 3.481, "gamma": 120.0}, "columns": ["element", "x", "y", "height_Å"], "atoms": [["Ca", 0.3333, 0.6667, -1.371], ["Ca", 0.6667, 0.3333, 1.371], ["O", 0.6667, 0.3333, -2.533], ["O", 0.0, 0.0, 0.0], ["O", 0.3333, 0.6667, 2.533], ["H", 0.6667, 0.3333, -3.491], ["H", 0.3333, 0.6667, 3.491]], "relaxed_in": "r²SCAN+rVV10"}, "bulk_crystal": {"cell": {"a": 3.467, "c": 7.879}, "sites": [["Ca", "2d", "1/3", "2/3", 0.1741], ["O", "1a", 0, 0, 0], ["O", "2d", "1/3", "2/3", 0.6762], ["H", "2d", "1/3", "2/3", 0.5542]], "relaxed_in": "r²SCAN+rVV10", "starting_structure": "a calculated one, made by putting other elements into a structure from the Materials Project or the Crystallography Open Database and relaxing it with the learned potential PET-OMat"}}, "ground_state": {"method": "r²SCAN+rVV10", "program": "dft", "energy_above_hull_meV_per_atom": 29, "magnetic_order": "none"}, "notes_on_the_results": {"notes": ["By an estimate from runs of rigid layers, whose atoms were then relaxed, the crystal would gain 11.4 meV/Å² by sliding its layers to another stacking.", "Where the edges lie is less sure than the gap, since other valleys may come close.", "In HSE06, by the DFT code, at the same positions and without spin–orbit coupling, the layer's gap is 4.48 eV, direct or nearly so. The crystal's gap in HSE06 is 5.66 eV.", "The lowest empty level lies so near the vacuum's that it may be a diffuse state, which spreads out from the layer's faces. Its depth, and so the gap and the affinity, can depend much on the functional."]}, "run_times": {"this_property": ["r²SCAN+rVV10 single point, 8 runs (7 atoms): from 4 s to 8 s (both of those: 196 k-points) on 4 vCPUs, summing to 43 s.", "r²SCAN+rVV10 relaxation in a fixed cell, 4 runs (7 atoms, 4 steps): from 5 s to 10 s (both of those: 49 k-points, cell with vacuum) on 4 vCPUs, summing to 25 s.", "r²SCAN+rVV10 single point with band energies, 2 runs (7 atoms, 49 k-points, cell with vacuum): 10 s (bands at 9 k-points) and 16 s (bands at 38 k-points) on 4 vCPUs (Intel Xeon).", "HSE06 single point with band energies (7 atoms, 27 k-points, bands at 1 k-point, cell with vacuum): 9 s on 16 vCPUs (Intel Xeon).", "HSE06 single point (7 atoms, 81 k-points): 7 s on 16 vCPUs (Intel Xeon).", "Together these used 11 vCPU-minutes."]}}